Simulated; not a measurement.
{"formula": "KAlAs2O7", "space_group": "P-1", "property": "Seebeck coefficient against doping and temperature", "of": {"carriers": "electrons"}, "method": {"name": "Boltzmann equation at a constant relaxation time, on r²SCAN's bands with spin–orbit coupling", "program": "The DFT code and BoltzTraP2 26.3.1", "known_error": "In our only tests with gaps over 1 eV in r²SCAN, on three oxides and TiCoSb, whose gaps reach 2.2 eV, it fell short of all 14 measured coefficients, typically by a third."}, "notes": ["BoltzTraP2 interpolated the bands from 156 k-points that symmetry leaves distinct, and misses further points near the edges by about 1 meV.", "Each mass is that of one parabolic band with as many electrons and the same conductivity or Seebeck coefficient.", "The values without an axis are for grains of all orientations side by side. In so low a symmetry the axes are the conductivity's principal ones, which are found anew at each doping and temperature.", "While one sign of carrier conducts, the coefficient depends on how the relaxation time changes with energy, and not on its length. The second set of values has scattering in proportion to the density of states, which in doped crystals missed measurements by more, nearly always falling short, and sometimes had the wrong sign.", "The highest power factor is sought among the dopings of 10¹⁷ to 10²¹ per cm³ that give the coefficient the carriers' own sign, and leave the Fermi level within 0.5 eV of the gap.", "Doping only moves the Fermi level in the static crystal's bands, which is crude at 10²¹ per cm³. Phonon drag and polarons are left out, and whether the crystal can be so doped or so heated isn't calculated.", "The remaining notes are on the crystal's structure and ground state.", "The gap in r²SCAN is typically 20 to 30% too narrow, by our tests."], "caution": "Some of these results are doubtful; see the notes after them.", "structure": {"cell": {"a": 6.21, "b": 6.3, "c": 8.142, "alpha": 96.43, "beta": 104.74, "gamma": 102.87}, "sites": [["K", "1a", 0, 0, 0], ["K", "1b", 0, 0, 0.5], ["Al", "2i", 0.3763, 0.692, 0.2259], ["As", "2i", 0.173, 0.4678, 0.8109], ["As", "2i", 0.4872, 0.2459, 0.3357], ["O", "2i", 0.0955, 0.6909, 0.2775], ["O", "2i", 0.2153, 0.6503, 0.9865], ["O", "2i", 0.2235, 0.6282, 0.6512], ["O", "2i", 0.3191, 0.3825, 0.2198], ["O", "2i", 0.3371, 0.2898, 0.8212], ["O", "2i", 0.4216, 0.9947, 0.2203], ["O", "2i", 0.4564, 0.2468, 0.5328]], "relaxed_in": "r²SCAN", "starting_structure": "a measured one from the Crystallography Open Database"}, "values": {"net_doping_per_cm3": [1e+18, 1e+19, 1e+20, 1e+21], "seebeck_coefficient_microvolt_per_K": {"300 K": [-406, -215, -70, null], "600 K": [-497, -301, -127, null], "900 K": [-551, -354, -170, null]}, "seebeck_coefficient_with_scattering_by_density_of_states_microvolt_per_K": {"300 K": [-356, -171, -43, null], "600 K": [-446, -252, -86, null], "900 K": [-497, -301, -122, null]}, "seebeck_coefficient_by_axis_microvolt_per_K": {"best conducting": {"300 K": [-406, -215, -70, null], "600 K": [-497, -302, -128, null], "900 K": [-552, -355, -171, null]}, "second": {"300 K": [-406, -216, -70, null], "600 K": [-497, -301, -127, null], "900 K": [-551, -354, -170, null]}, "third": {"300 K": [-406, -215, -70, null], "600 K": [-496, -301, -126, null], "900 K": [-550, -353, -169, null]}}, "conductivity_over_relaxation_time_1e18_per_ohm_m_s": {"300 K": [0.054, 0.54, 5.1, null], "600 K": [0.052, 0.52, 4.9, null], "900 K": [0.05, 0.5, 4.8, null]}, "conductivity_over_relaxation_time_by_axis_1e18_per_ohm_m_s": {"best conducting": {"300 K": [0.059, 0.58, 5.5, null], "600 K": [0.057, 0.56, 5.4, null], "900 K": [0.054, 0.54, 5.2, null]}, "second": {"300 K": [0.056, 0.56, 5.3, null], "600 K": [0.054, 0.54, 5.1, null], "900 K": [0.052, 0.52, 5.0, null]}, "third": {"300 K": [0.048, 0.47, 4.4, null], "600 K": [0.046, 0.45, 4.3, null], "900 K": [0.043, 0.43, 4.1, null]}}, "fermi_level_above_the_conduction_band_bottom_eV": {"300 K": [-0.06, 0.01, 0.15, null], "600 K": [-0.17, -0.04, 0.13, null], "900 K": [-0.3, -0.12, 0.1, null]}, "conductivity_mass_in_electron_masses": {"300 K": [0.52, 0.52, 0.55, null], "600 K": [0.54, 0.54, 0.57, null], "900 K": [0.57, 0.57, 0.59, null]}, "seebeck_mass_in_electron_masses": {"300 K": [0.51, 0.51, 0.52, null], "600 K": [0.51, 0.51, 0.52, null], "900 K": [0.52, 0.52, 0.53, null]}, "highest_power_factor_over_relaxation_time_1e10_W_per_m_K2_s": {"300 K": 2.9, "600 K": 8.0, "900 K": 14}, "doping_at_that_power_factor_per_cm3": {"300 K": 3e+19, "600 K": 9e+19, "900 K": 2e+20}, "seebeck_coefficient_at_that_power_factor_microvolt_per_K": {"300 K": -130, "600 K": -137, "900 K": -136}, "gap_of_these_bands_eV": 4.21}, "ground_state": {"method": "r²SCAN", "program": "dft", "energy_above_hull_meV_per_atom": 0, "magnetic_order": "none"}, "notes_on_the_results": {"notes": ["The bands have a gap of 4.21 eV, against a gap of 4.21 eV without spin–orbit coupling.", "Within 0.3 eV of their bottom, the conduction bands have minima at Γ (one valley).", "A null Seebeck coefficient at one doping is where the Fermi level would lie over 0.5 eV beyond the gap, which wasn't calculated."]}, "run_times": {"this_property": ["r²SCAN+SOC single point with band energies, 3 runs (22 atoms, 40 k-points): from 45 s (bands at 20 k-points) to 93 s (bands at 102 k-points) on 16 vCPUs (Intel Xeon), summing to 3.5 min.", "BoltzTraP2, band interpolation and Boltzmann transport (22 atoms, 15 bands, 156 irreducible k-points): 5 s on 4 vCPUs (AMD EPYC).", "BoltzTraP2, band interpolation and search for valleys (22 atoms, 15 bands, 156 irreducible k-points): 2 s on 4 vCPUs (AMD EPYC).", "Together these used 56 vCPU-minutes."]}}